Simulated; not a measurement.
{"formula": "Bi2Te3", "space_group": "R-3m", "property": "relaxed structure and ground state", "method": {"name": "PBE", "program": "dft", "in_general": "The crystal is relaxed with density functional theory in a plane-wave PAW code, using PBE, a GGA functional, with spin. DFT starts from a learned potential's guess (PET-MAD or PET-OMat) where that lies near the starting structure, and from the starting structure too where the guess goes far. A few collinear magnetic orders are tried wherever a moment survives, and the relaxation keeps the starting symmetry unless such an order lowers it. All this is at 0 K, for perfectly ordered crystals, without zero-point energy, spin–orbit coupling, a Hubbard U or long-range dispersion forces.", "caveats": ["Spin–orbit coupling, which is left out, may narrow or close this gap. In our tests on 266 insulators with bismuth, pooled over methods from PBE and r²SCAN to hybrids and G₀W₀, it took 0.45 eV off the gap in the median, and up to 1.7."]}, "structure": {"cell": {"a": 4.444, "c": 32.369}, "sites": [["Bi", "6c", 0, 0, 0.3969], ["Te", "3a", 0, 0, 0], ["Te", "6c", 0, 0, 0.2167]], "relaxed_in": "PBE", "starting_structure": "a measured one from the Crystallography Open Database", "before_relaxation": {"space_group": "R-3m", "cell": {"a": 4.395, "c": 30.44}, "sites": [["Bi", "6c", 0, 0, 0.4005], ["Te", "3a", 0, 0, 0], ["Te", "6c", 0, 0, 0.2097]]}}, "values": {"volume_Å3_per_atom": 36.91, "density_g_per_cm3": 7.2, "formation_energy_eV_per_atom": -0.24, "band_gap_eV": 0.58, "least_direct_gap_eV": 0.58, "magnetic_order": "none"}, "measured": ["Measured at an unlisted temperature: a = 4.395 Å and c = 30.440 Å (Feutelais et al., Materials Research Bulletin, 1993; COD 9012064). The relaxed volume is 8.7% larger. In the measured cell, the relaxed fractional coordinates put every atom within 0.22 Å of its measured place."], "notes_on_the_results": {"notes": ["Relaxed Bi₂Te₃: space group R-3m, 5 atoms in the primitive cell, 36.91 Å³ per atom, 7.20 g/cm³", "Neighbours: Bi has 6 Te (3 at 3.09 and 3 at 3.29 Å) [BiTe₆ octahedron, angles 85 to 92°]. Te1 has 6 Bi at 3.29 Å. Te2 has 3 Bi at 3.09 Å.", "The strongest bonds, judged by their lengths, form layers, and the shortest contact between those is Te–Te at 4.13 Å.", "DFT ends in this structure both from the starting structure and from a learned potential's guess.", "Formation energy: −0.240 eV per atom, from rhombohedral Bi (space group R-3m) and trigonal Te (space group P3_121).", "Magnetism: no moments survive from a start with parallel spins.", "Band gap (PBE): 0.58 eV, direct, at Γ. Spin–orbit coupling, which is left out, may narrow or close this gap. In our tests on 266 insulators with bismuth, pooled over methods from PBE and r²SCAN to hybrids and G₀W₀, it took 0.45 eV off the gap in the median, and up to 1.7."]}, "run_times": {"this_calculation": ["PBE single point, 2 runs (5 atoms, spin-polarised): 2 s (50 k-points) and 5 s (64 k-points) on 4 vCPUs.", "PBE relaxation, 6 runs (5 atoms): from 6 s (50 k-points, 2 steps) to 1.7 min (121 k-points, 12 steps) on 4 vCPUs, summing to 3.4 min.", "PBE single point with band energies, 2 runs (5 atoms, 121 k-points): 3 s (bands at 27 k-points) and 24 s (bands at 94 k-points) on 4 vCPUs.", "Together these used 16 vCPU-minutes."]}}